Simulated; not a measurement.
{"formula": "Nb2V4Ga3N3", "space_group": "C2/c", "property": "electric field gradients and quadrupole couplings", "method": {"name": "r²SCAN", "program": "dft", "known_error": "In our tests on 74 crystals, none a known magnet or with a U, 83 quadrupole couplings lay typically 10% from the measured ones, but small ones can be far off, and in four salts with nearly degenerate d orbitals Fe's Mössbauer splittings were mostly 1.6 to 3 times too large."}, "notes": ["The gradients are for atoms at rest. Vzz is the tensor's principal value of largest size. A coupling is the size of eQVzz/h, for the isotope's tabulated quadrupole moment Q (Stone, IAEA, INDC(NDS)-0833, 2021). A site's number counts its element's sites in the structure's order.", "The gradients are those of the magnetic state, whose order, uneven filling of the orbitals or slight distortion can give a site a gradient or an asymmetry that the structure's symmetry forbids. Where it makes a site's atoms differ, the largest is given. An NQR line leaves out the hyperfine field of that order, which would split it."], "caution": "Some of these results are doubtful; see the notes after them.", "structure": {"cell": {"a": 8.927, "b": 5.15, "c": 13.105, "beta": 103.48}, "sites": [["Nb", "8f", 0.0458, 0.0834, 0.8885], ["V", "8f", 0.1095, 0.418, 0.0773], ["V", "8f", 0.2232, 0.4155, 0.4229], ["Ga", "4e", 0, 0.4775, 0.25], ["Ga", "8f", 0.2182, 0.1337, 0.2495], ["N", "4c", 0.25, 0.25, 0], ["N", "8f", 0.0789, 0.237, 0.5]], "relaxed_in": "r²SCAN", "starting_structure": "a calculated one from the Open Quantum Materials Database"}, "values": {"sites": {"Nb": {"Vzz_1e21_V_per_m2": 0.62, "asymmetry": 0.91, "isotope": "93Nb", "quadrupole_coupling_size_MHz": 4.77, "highest_NQR_line_MHz": 0.739}, "V1": {"Vzz_1e21_V_per_m2": -0.55, "asymmetry": 0.77, "isotope": "51V", "quadrupole_coupling_size_MHz": 0.698, "highest_NQR_line_MHz": 0.14}, "V2": {"Vzz_1e21_V_per_m2": 0.56, "asymmetry": 0.78, "isotope": "51V", "quadrupole_coupling_size_MHz": 0.699, "highest_NQR_line_MHz": 0.14}, "Ga1": {"Vzz_1e21_V_per_m2": -11.2, "asymmetry": 0.36, "Vzz_axis": "at 89° to its shortest bond (to Ga)", "isotope": "69Ga", "quadrupole_coupling_size_MHz": 46.3, "highest_NQR_line_MHz": 23.7}, "Ga2": {"Vzz_1e21_V_per_m2": -11.1, "asymmetry": 0.37, "Vzz_axis": "at 89° to its shortest bond (to Ga)", "isotope": "69Ga", "quadrupole_coupling_size_MHz": 45.8, "highest_NQR_line_MHz": 23.4}, "N1": {"Vzz_1e21_V_per_m2": 1.83, "asymmetry": 0.26, "isotope": "14N", "quadrupole_coupling_size_MHz": 0.904, "highest_NQR_line_MHz": 0.736}, "N2": {"Vzz_1e21_V_per_m2": -0.78, "asymmetry": 0.62, "isotope": "14N", "quadrupole_coupling_size_MHz": 0.383, "highest_NQR_line_MHz": 0.347}}}, "ground_state": {"method": "r²SCAN", "program": "dft", "energy_above_hull_meV_per_atom": 47, "magnetic_order": "antiferromagnetic"}, "notes_on_the_results": {"notes": ["By Löwdin's projections, Ga1's p orbital along the axis of Vzz holds 1.03 electrons, and the two across it 0.72 each on average; Ga2's p orbital along the axis of Vzz holds 1.03 electrons, and the two across it 0.72 each on average. These counts move charge from anions to cations, so they compare only between sites with like neighbours, and to about 0.03 electron. In our tests such counts followed large changes of a gradient, but not always those of about 10%.", "At Nb, V1, V2, N1 and N2, a coarser mesh of k-points may change the gradient by up to a quarter, or by 0.04 × 10²¹ V/m² where it is small.", "Where the asymmetry is near 1, Vzz's sign and axis say little.", "The remaining notes are on the crystal's structure and ground state.", "Only some starts reach its moments, and DFT often gives such a metal moments that the real one lacks, so this one's may not be real."]}, "run_times": {"this_property": ["r²SCAN single point with electric field gradients, 2 runs (24 atoms, spin-polarised): 3.0 min (300 k-points) and 10 min (735 k-points) on 16 vCPUs (Intel Xeon).", "r²SCAN single point (24 atoms, 300 k-points, spin-polarised): 5.0 min on 16 vCPUs (Intel Xeon).", "Together these used 4.9 vCPU-hours."]}}